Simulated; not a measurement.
{"formula": "Ba2Ag2ThSe5", "space_group": "C2/m", "property": "band gap", "method": {"name": "HSE06, without phonons or spin–orbit coupling, but for the values that name the coupling", "program": "dft", "known_error": "In our tests on 80 compounds of Cu or Ag, HSE06 missed the measured gap by 0.35 eV on average, and was usually too narrow."}, "notes": ["The change that spin–orbit coupling makes to the gap is from HSE06 made self-consistent with it.", "Coordinates of k are in the reciprocal axes of the conventional cell."], "structure": {"cell": {"a": 14.374, "b": 4.391, "c": 10.209, "beta": 117.76}, "sites": [["Ag", "4i", 0.4297, 0, 0.6944], ["Ba", "4i", 0.1677, 0, 0.7091], ["Th", "2a", 0, 0, 0], ["Se", "2d", 0, 0.5, 0.5], ["Se", "4i", 0.1684, 0, 0.302], ["Se", "4i", 0.383, 0, 0.0556]], "relaxed_in": "r²SCAN+rVV10", "starting_structure": "a calculated one, made by putting other elements into a structure from the Materials Project or the Crystallography Open Database and relaxing it with the learned potential PET-OMat"}, "values": {"band_gap_eV": 1.7, "gap_type": "indirect", "valence_top_at": "Γ", "conduction_bottom_at": "zone-boundary point k = (1, 0, 0)", "least_direct_gap_eV": 1.96, "least_direct_gap_at": "zone-boundary point k = (1, 0, 0)", "band_gap_with_spin_orbit_eV": 1.65, "least_direct_gap_with_spin_orbit_eV": 1.94}, "ground_state": {"method": "r²SCAN+rVV10", "program": "dft", "energy_above_hull_meV_per_atom": 0, "band_gap_eV": 1.29, "band_gap_with_spin_orbit_eV": 1.25, "magnetic_order": "none"}, "run_times": {"this_property": ["HSE06 single point with band energies (10 atoms, 54 k-points, bands at 3 k-points): 33 s on 16 vCPUs (AMD EPYC).", "HSE06 single point (10 atoms, 24 k-points): 16 s on 16 vCPUs (AMD EPYC).", "HSE06+SOC single point (10 atoms, 24 k-points): 2.7 min on 16 vCPUs (AMD EPYC).", "Together these used 57 vCPU-minutes."]}}